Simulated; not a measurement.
{"formula": "RbCrVS3", "space_group": "P2_1/m", "property": "magnetic ground state among collinear orders", "method": {"name": "r²SCAN", "program": "dft", "known_error": "On insulators without a U in our tests, it told rightly whether a magnet has a net moment or is an antiferromagnet in 124 of 135, missed measured ordered moments by 0.4 μB on average, and gave an order to 9 of 22 that really have none. Its competing phases and elements may have used any of our builds. Put on one zero, their energies agreed within 0.13 meV per atom in nine of ten, but about one magnetic run in fifty ended in another state."}, "notes": ["The moments are spins alone, and a site's is that within a sphere whose radius is about 0.4 of its atom's shortest bond.", "A label such as S1 counts that element's sites, in the structure's order."], "caution": "Some of these results are doubtful; see the notes after them.", "values": {"magnetic_order": "antiferromagnetic", "kind_of_order_is_decided_in_this_method": true, "net_moment_μB_per_formula_unit": 0.0, "site_moments_μB": {"Cr": [2.93, -2.93], "V": [1.39, -1.39], "S1": [0.04, -0.04], "S2": [0.08, -0.08], "S3": [0.04, -0.04]}, "list_of_orders": [{"order": "the ground state's order (spins opposed in all of the Cr–V pairs at 2.91 Å, none of the V–V pairs at 3.24 Å, all of the Cr–Cr pairs at 3.27 Å, none of the Cr–V pairs at 4.75 Å and none of the Cr–Cr pairs at 6.87 Å)", "energy_meV_per_magnetic_atom": -15.1}, {"order": "spins opposed in all of the Cr–V pairs at 2.91 Å, none of the V–V pairs at 3.24 Å, all of the Cr–Cr pairs at 3.27 Å, none of the Cr–V pairs at 4.75 Å and all of the Cr–Cr pairs at 6.87 Å", "energy_meV_per_magnetic_atom": -14.4}, {"order": "Cr opposed to V (spins opposed in all of the Cr–V pairs at 2.91 Å, none of the V–V pairs at 3.24 Å, none of the Cr–Cr pairs at 3.27 Å, all of the Cr–V pairs at 4.75 Å and none of the Cr–Cr pairs at 6.87 Å)", "energy_meV_per_magnetic_atom": 0}]}, "structure": {"cell": {"a": 8.368, "b": 3.566, "c": 9.468, "beta": 112.5}, "sites": [["Rb", "2e", 0.0018, 0.25, 0.2584], ["Cr", "2e", 0.5622, 0.25, 0.3971], ["V", "2e", 0.5002, 0.25, 0.8636], ["S", "2e", 0.2579, 0.25, 0.6273], ["S", "2e", 0.3219, 0.25, 0.0048], ["S", "2e", 0.6475, 0.25, 0.675]], "relaxed_in": "r²SCAN", "starting_structure": "a calculated one from the Alexandria database"}, "ground_state": {"method": "r²SCAN", "program": "dft", "energy_above_hull_meV_per_atom": 41}, "notes_on_the_results": {"notes": ["By their coarse meshes of k-points, the list's energies can be several meV off.", "Spins are opposed in all of the Cr–V pairs at 2.93 Å and in all of the Cr–Cr pairs at 3.10 Å.", "This is the lowest state found from 26 collinear starts. The list's distances and energies, per Cr or V atom, are from rougher runs with fewer k-points, on the structure relaxed from parallel spins. With the two compared states relaxed and with the full k-points, this state lies 39 meV per Cr or V atom below the state that parallel spins led to. Some spins of a parallel start turned over by themselves, so there is no relaxed parallel state to compare with. The list leaves out further states, from 0.0 up.", "By our own fit to the orders' energies, the couplings compete. So a non-collinear order, which this search leaves out, may be lower.", "This order ends lower than in the list, after a relaxation that strains the crystal by up to 2.1% and shifts atoms by up to 0.08 Å.", "Calculated moments can open a gap as narrow as this crystal's in one that is really a metal, as r²SCAN's do in TaSe₂, though a real gap may also be wider."]}}